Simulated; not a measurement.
{"title": "The binding of Rh–O pairs in Cu", "host": {"structure": "face-centred cubic", "space_group": "Fm-3m (225)", "sites_in_the_supercell": 108, "its_shortest_side_Å": 10.7}, "method": "Plane-wave PAW DFT in VASP 6.6.1, at 0 K and with no zero-point energy, in one periodic supercell of the ideal crystal. The learned potential PET-MAD proposed starts, and r²SCAN relaxed them. PBEsol and RPBE are single points on those structures, scaled to each one's own volume, and might themselves prefer others. All three share r²SCAN's corrections for a denser k-mesh and for elastic images. Relaxations were at a fixed lattice, at 420 eV on a 2×2×2 shifted mesh. The pairs' began shaken, and any symmetry that they nearly ended with was then made exact. The guests' values are from final single points at 500 eV, on a 4×4×4 shifted mesh, with Gaussian smearing of 0.2 eV extrapolated to none. The denser mesh is 6×6×6 shifted, with r²SCAN's density held, so VASP warns of its stress and forces, which aren't used. The potential relaxed 33 placings of the pair, and r²SCAN 3 of those: the nearest few, and the potential's lowest. So a lower form, or a bound one further apart, can have been missed. Sites are compared without the correction for images, with a replaced atom going to the bulk. Alone, Rh was relaxed with spin. No lone moment over 0.15 μB lasted, and the pairs ran without spin. A run with spin began with a few cycles of PBEsol+U, which aren't meant to converge, so that its moments started full. No value has a U.", "definitions": "A binding energy is the total energy of the two lone guests' cells, less that of the pair's cell and the perfect one, so it's positive where they attract. It's corrected for each cell's elastic energy with its periodic images, by point dipoles in an anisotropic continuum, from r²SCAN's stresses and stiffness in all three methods. Each guest is on the site that r²SCAN found lowest for it alone, of those listed as tried, and may shift in a pair. Only the lowest place of each sort is given, and another, such as a second kind of void, can lie within 0.03 eV. The host lacks only the atoms that the guests replace. No further vacancy, antisite or third guest takes part, and nothing precipitates, though any of those may lie far lower. Spins are collinear, with no spin–orbit coupling. A relaxation volume is that by which the free crystal would swell, and a moment is that in the atom's own sphere. A guest's neighbours are the host's atoms up to 0.35 Å beyond its nearest. A lone guest's offset of under 0.1 Å from its site may only be left from a shaken start.", "lab_check": "Pairs of a substitutional and an interstitial guest missed our mark against measurements. For O with Ti, V and Ta in Nb, r²SCAN binds too weakly by 0.19, 0.14 and 0.24 eV (27, 25 and 80%), so its mean error is 37% of their mean binding, where the mark was 30%. The signs and the order are right. Those measurements (Lauf and Altstetter, Acta Metall. 27, 1979) rest on a model of trapping in alloys of a few per cent. No other host, and no interstitial but O, was checked.", "known_errors": "The cell's size is probably the largest error. Going from 108 to 256 atoms moved r²SCAN's binding energy of the closest pair by 0.004 eV (2%) for Al–Al in Cu and 0.005 (10%) for Cu–Cu in Al, but by 0.08 (48%) for Ti–O in Al, whose greatest fell by 0.06 (60%). So one of under about 0.1 eV may be the cell's, even where the methods agree. Relaxing at the coarser settings can leave 0.02 eV, which is 20% of a weak binding of 0.1 eV. In five cases, denser meshes moved r²SCAN's by up to 0.024 eV (at most 14% of a case's largest), and the other two methods', with the shared correction, by up to 0.04 (at most 42%). In two, a higher cutoff with harder datasets moved them by up to 0.008 eV (5%). Those tests moved a lone guest's relaxation volume by up to 1.3 Å³ (20%). A harder search with the same potential, from another seed, found no lower pair in 6 of 6 cases. All these tests were in Al or Cu, but for one of the self-consistent mesh in Mo. Halving the smearing moves a binding energy by 0.005 eV on average (5% of a weak one), and by up to 0.025. No second code has repeated these values.", "host's_volume_per_atom_Å³": {"r²SCAN": 11.39, "PBEsol": 11.31, "RPBE": 12.41}, "lone_guests_in_r²SCAN": {"Rh": {"site": "in place of Cu", "neighbours_Å": "12 Cu at 2.56", "off_its_site_Å": 0.0, "Bader_charge": -0.43, "moment_μB": 0.0, "relaxation_volume_Å³": 3.2, "principal_elastic_dipoles_eV": [3.2, 3.2, 3.2]}, "O": {"site": "between the sites", "other_sites_tried_eV_above_it": {"off-centre in a vacancy of Cu": 0.25}, "neighbours_Å": "6 Cu at 1.97", "Bader_charge": -1.14, "relaxation_volume_Å³": 11.6, "principal_elastic_dipoles_eV": [11.8, 11.8, 11.8]}}, "pairs": [{"distance_Å": 2.06, "binding_energy_eV": {"r²SCAN": -0.257, "PBEsol": -0.234, "RPBE": -0.231}, "of_which_the_corrections_eV": {"for_images": 0.017, "to_the_densest_mesh": -0.013}, "r²SCAN": {"shared_neighbours": 4, "change_in_relaxation_volume_Å³": 0.1, "host's_largest_move_Å": 0.28, "Rh": {"neighbours_Å": "4 Cu at 2.51, 4 Cu at 2.59, 4 Cu at 2.74", "off_its_site_Å": 0.13, "Bader_charge": -0.2}, "O": {"neighbours_Å": "1 Cu at 1.92, 4 Cu at 1.98", "Bader_charge": -1.1}}}, {"distance_Å": 3.06, "binding_energy_eV": {"r²SCAN": -0.054, "PBEsol": -0.057, "RPBE": -0.065}, "of_which_the_corrections_eV": {"for_images": 0.012, "to_the_densest_mesh": -0.013}, "r²SCAN": {"shared_neighbours": 3, "change_in_relaxation_volume_Å³": -0.4, "host's_largest_move_Å": 0.21, "Rh": {"neighbours_Å": "3 Cu at 2.55, 6 Cu at 2.58, 3 Cu at 2.61", "off_its_site_Å": 0.02, "Bader_charge": -0.41}, "O": {"neighbours_Å": "3 Cu at 1.96, 3 Cu at 1.98", "Bader_charge": -1.13}}}, {"distance_Å": 4.06, "binding_energy_eV": {"r²SCAN": -0.004, "PBEsol": -0.008, "RPBE": 0.001}, "of_which_the_corrections_eV": {"for_images": 0.014, "to_the_densest_mesh": -0.015}, "r²SCAN": {"shared_neighbours": 1, "change_in_relaxation_volume_Å³": 0.0, "host's_largest_move_Å": 0.21, "Rh": {"neighbours_Å": "1 Cu at 2.51, 1 Cu at 2.53, 2 Cu at 2.54, 2 Cu at 2.55, 1 Cu at 2.56, 1 Cu at 2.57, 2 Cu at 2.58, 2 Cu at 2.59", "off_its_site_Å": 0.05, "Bader_charge": -0.43}, "O": {"neighbours_Å": "2 Cu at 1.96, 3 Cu at 1.97, 1 Cu at 1.98", "Bader_charge": -1.14}}}], "greatest_binding_energy_of_these_eV": {"r²SCAN": -0.004, "PBEsol": -0.008, "RPBE": 0.001}, "the_methods'_agreement": {"the_closest_form": "repels in r²SCAN, PBEsol and RPBE", "each_method's_lowest_form": "is within 0.02 eV of no binding in r²SCAN, PBEsol and RPBE", "methods_that_prefer_another_form_than_r²SCAN's_by_over_0.02_eV": "none"}, "atoms_near_r²SCAN's_lowest_pair_Å": "Rh 0.00 0.00 0.00; O -3.65 0.00 -1.79; Cu -5.61 0.00 -1.82; Cu -3.62 0.00 0.17; Cu -3.62 1.97 -1.81; Cu -3.62 -1.97 -1.81; Cu -1.68 0.00 -1.86; Cu -3.60 0.00 -3.77; Cu 1.78 0.00 1.81; Cu 1.77 1.83 -0.01; Cu 1.77 -1.83 -0.01; Cu -0.03 1.82 1.79; Cu -0.03 -1.82 1.79; Cu 1.78 0.00 -1.84; Cu -1.82 0.00 1.81; Cu -1.82 1.82 0.00; Cu -1.82 -1.82 0.00; Cu -0.01 1.83 -1.83; Cu -0.01 -1.83 -1.83; Cu -5.43 1.81 0.00; Cu -5.43 -1.81 0.00; Cu -5.42 1.81 -3.62; Cu -5.42 -1.81 -3.62; Cu -1.80 1.82 -3.63; Cu -1.80 -1.82 -3.63", "run_times": ["a reference's energy against its size, by r²SCAN in VASP (1 atoms): 138 s on 32 vCPUs (AMD EPYC).", "a reference's energy against its size, by PBEsol in VASP (1 atoms): 50 s on 32 vCPUs (AMD EPYC).", "a reference's energy against its size, by RPBE in VASP (1 atoms): 55 s on 32 vCPUs (AMD EPYC).", "a relaxation by r²SCAN at the quick settings, in VASP, 9 runs (108 to 109 atoms): 539 to 2,358 s each on 32 vCPUs (AMD EPYC, Intel Xeon).", "the strained host, for its stiffness, by r²SCAN in VASP, 6 runs (1 atoms): 391 to 592 s each on 32 vCPUs (AMD EPYC).", "tests of the perfect cell for a distortion and a moment, by r²SCAN in VASP (108 atoms): 4,659 s on 32 vCPUs (AMD EPYC).", "a single point by r²SCAN at the final settings, and on a denser mesh with its density held, in VASP, 7 runs (108 to 109 atoms): 1,331 to 11,915 s each on 32 vCPUs (AMD EPYC).", "a search with the learned potential PET-MAD, 6 runs: 43 to 145 s each on 8 vCPUs (AMD EPYC, Intel Xeon).", "a single point by PBEsol at the final settings, in VASP, 6 runs (108 to 109 atoms): 366 to 1,568 s each on 32 vCPUs (AMD EPYC).", "a single point by RPBE at the final settings, in VASP, 6 runs (108 to 109 atoms): 449 to 3,294 s each on 32 vCPUs (AMD EPYC, Intel Xeon)."]}